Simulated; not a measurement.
{"formula": "SrVF5", "space_group": "P2_1/c", "property": "surface energy and band edges", "of": {"face": "(0 0 1)", "termination": "F, with F at 0.10 Å and F at 0.49 Å beneath it as cut"}, "method": {"name": "r²SCAN+U (U = 1 eV on V) on a slab, with HSE06 for the band edges that are marked so", "program": "dft", "known_error": "Magnets with a gap are untested, and on ten faces of other crystals ionisation energies were on average 0.8 eV too low in r²SCAN and 0.4 eV off in HSE06, and up to 1.7 and 1.1 too low. No slab in those tests had a U."}, "notes": ["The slab was started in the crystal's magnetic order, and no other was tried at the face.", "The band edges are the crystal's own, and leave out the face's states in the gap.", "The moments are sizes, for each element's outermost atoms, however deep those lie. Each is within a sphere whose radius is about 0.4 of its atom's shortest bond, so a change in that bond at the face changes the value by that alone.", "The cut breaks 11.7 Sr–F (2.48 to 2.54 Å) bonds per nm², for the two new faces together.", "The slab is bare and stoichiometric. A learned potential (PET-OMat) chose its cut and starting positions, from which r²SCAN+U relaxed it, with its middle held. A reconstruction may have been missed.", "The remaining notes are on the crystal's structure and ground state.", "In our tests on five chlorides and bromides, the gap in r²SCAN with a U was up to 1.5 eV too narrow. We have tested no fluoride, whose gap may be several eV too narrow.", "r²SCAN+U can choose the wrong magnetic order, or give one to a crystal that really has none."], "caution": "Some of these results are doubtful; see the notes after them.", "structure": {"cell": {"a": 7.061, "b": 7.251, "c": 14.702, "beta": 94.73}, "sites": [["Sr", "4e", 0.001, 0.1576, 0.138], ["Sr", "4e", 0.3087, 0.1612, 0.4156], ["V", "4e", 0.1897, 0.6846, 0.1256], ["V", "4e", 0.4934, 0.6193, 0.3369], ["F", "4e", -0.0048, 0.0099, 0.6069], ["F", "4e", 0.0284, 0.6876, 0.7059], ["F", "4e", 0.0454, 0.6742, 0.5349], ["F", "4e", 0.3032, 0.5049, 0.4059], ["F", "4e", 0.3021, 0.5538, 0.2305], ["F", "4e", 0.3135, 0.1603, 0.2438], ["F", "4e", 0.3115, 0.1946, 0.0683], ["F", "4e", 0.3477, 0.5782, 0.0417], ["F", "4e", 0.3557, 0.6623, 0.8495], ["F", "4e", 0.4029, 0.6351, 0.6485]], "relaxed_in": "r²SCAN+U (U = 1 eV on V)", "starting_structure": "a measured one from the Crystallography Open Database", "slab": {"atoms": 112, "thickness_A": 29.3, "surface_cell": {"a": 7.06, "b": 7.25, "gamma": 90.0}}}, "values": {"surface_energy_J_per_m2": 0.4, "ionisation_energy_eV": 5.97, "electron_affinity_eV": 4.15, "ionisation_energy_hse06_eV": 7.02, "electron_affinity_hse06_eV": 3.42, "gap_at_face_eV": 1.63, "filled_surface_states_above_valence_top_eV": 0.19, "tensile_surface_stress_averaged_over_directions_N_per_m": 0.6, "outer_atoms_move_out_from_slab_middle_A": {"F": -0.14}, "moment_within_spheres_of_topmost_atoms_μB": {"V": 1.5}, "their_moment_within_spheres_in_the_crystal_μB": {"V": 1.51}}, "ground_state": {"method": "r²SCAN+U", "program": "dft", "energy_above_hull_meV_per_atom": 0, "magnetic_order": "antiferromagnetic", "kind_of_order_is_decided_in_this_method": false}, "notes_on_the_results": {"notes": ["In HSE06 the crystal and the slab may have their open shells in different states, so its band edges are less sure.", "In the slab's middle, the orbitals that have a U started from the crystal's own filling. Near its faces they went on from a thinner slab's, which had started from that too. The free atoms were slightly shaken. Some or all of the outer V ions ended in another filling than the crystal's. The outer ions' other fillings weren't searched, and one may lie lower.", "The remaining notes are on the crystal's structure and ground state.", "The magnetic order is undecided, since the lowest states are too close to rank with confidence.", "The gap depends on the order: in r²SCAN+U and on the same k-points, another state, with a net moment of 1.0 μB per formula unit, has a gap that is 0.06 eV narrower."]}, "run_times": {"this_property": ["The learned potential PET-OMat, first guess at the structure, which DFT may not use (56 atoms): 11 s on 4 vCPUs (Intel Xeon).", "The learned potential PET-OMat, screening and relaxations of candidate slabs, 6 runs: from 9 s (at most 96 atoms) to 21 min (at most 200 atoms, 13 faces) on 16 vCPUs, summing to 32 min.", "r²SCAN+U relaxation in a fixed cell, 8 runs (spin-polarised): from 97 s (56 atoms, 24 k-points, 6 steps) to 17 min (168 atoms, 6 k-points, cell with vacuum, 6 steps) on 16 vCPUs, summing to 47 min.", "r²SCAN+U single point, 11 runs (spin-polarised): from 34 s (56 atoms, 4 k-points, cell with vacuum) to 5.0 min (168 atoms, 6 k-points, cell with vacuum) on 16 vCPUs, summing to 21 min.", "r²SCAN+U single point with band energies, 3 runs (spin-polarised): from 32 s (56 atoms, 12 k-points, bands at 1 k-point) to 13 min (168 atoms, 6 k-points, bands at 17 k-points, cell with vacuum) on 16 vCPUs, summing to 21 min.", "HSE06 single point with band energies (56 atoms, 12 k-points, bands at 3 k-points, spin-polarised): 11 min on 32 vCPUs (Intel Xeon).", "HSE06 single point (56 atoms, 4 k-points, spin-polarised, cell with vacuum): 2.8 h on 16 vCPUs (AMD EPYC).", "HSE06 single point (112 atoms, 2 k-points, spin-polarised, cell with vacuum): 2.7 h on 32 vCPUs (AMD EPYC).", "HSE06 single point, with its SCF unconverged (112 atoms, 2 k-points, spin-polarised, cell with vacuum): 22 min on 32 vCPUs (AMD EPYC).", "Together these used 183 vCPU-hours.", "These runs were for 3 cuts of its faces together."]}}